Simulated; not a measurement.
{"formula": "La2PdSi", "space_group": "Amm2", "property": "electric field gradients and quadrupole couplings", "method": {"name": "r²SCAN", "program": "our DFT code", "known_error": "In our tests on 74 crystals, 83 quadrupole couplings of various elements lay typically 10% from the measured ones, and within 25% four times in five, though small ones can be far off."}, "notes": ["The gradients are for atoms at rest. Vzz is the tensor's principal value of largest size. A coupling is the size of eQVzz/h, for the isotope's tabulated quadrupole moment Q (Stone, IAEA, INDC(NDS)-0833, 2021). A site's number counts its element's sites in the structure's order.", "The gradient at Pd is what is left of large parts that cancel. In our repeats of gradients over 0.3 × 10²¹ V/m² that passed our other checks, our DFT code's and VASP's sizes differed by over a quarter at 3 of 36 sites of Pd and 12 of 55 of Pt."], "caution": "Some of these results are doubtful; see the notes after them.", "structure": {"cell": {"a": 4.377, "b": 4.259, "c": 11.287}, "sites": [["La", "2a", 0, 0, 0], ["La", "2b", 0.5, 0, 0.2743], ["Pd", "2a", 0, 0, 0.7064], ["Si", "2b", 0.5, 0, 0.566]], "relaxed_in": "r²SCAN", "starting_structure": "a calculated one from the Alexandria database"}, "values": {"sites": {"La1": {"Vzz_1e21_V_per_m2": 11.4, "asymmetry": 0.02, "Vzz_axis": "along c (towards a neighbouring Pd)", "isotope": "139La", "quadrupole_coupling_size_MHz": 56.9, "highest_NQR_line_MHz": 12.2}, "La2": {"Vzz_1e21_V_per_m2": 5.0, "asymmetry": 0.91, "Vzz_axis": "along a", "isotope": "139La", "quadrupole_coupling_size_MHz": 24.9, "highest_NQR_line_MHz": 4.86}, "Pd": {"Vzz_1e21_V_per_m2": 14.1, "asymmetry": 0.23, "isotope": "105Pd", "quadrupole_coupling_size_MHz": 225, "highest_NQR_line_MHz": 66.9}, "Si": {"Vzz_1e21_V_per_m2": -1.87, "asymmetry": 0.75}}}, "ground_state": {"method": "r²SCAN", "program": "our DFT code", "energy_above_hull_meV_per_atom": 25, "magnetic_order": "none"}, "notes_on_the_results": {"notes": ["At Pd and Si, a coarser mesh of k-points may change the gradient by up to a quarter, or by 0.04 × 10²¹ V/m² where it is small.", "Where the asymmetry is near 1, Vzz's sign and axis say little.", "The remaining notes are on the crystal's structure and ground state.", "Learned potentials relaxed some other structures of this formula and put them higher, and DFT didn't calculate them, so one may still be lower."]}, "run_times": {"this_property": ["Our DFT code, r²SCAN single point with electric field gradients, 2 runs (4 atoms): 11 s (3,840 k-points) and 52 s (9,600 k-points) on 16 vCPUs (AMD EPYC)."]}}